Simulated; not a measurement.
{"formula": "C3H12BiCl3N6S3", "space_group": "Cc", "property": "refractive index and optical absorption", "method": {"name": "r²SCAN+rVV10 by independent particles, moved to HSE06's gap, without excitons, local fields, phonons or spin–orbit coupling", "program": "dft", "known_error": "In our tests on three crystals of molecules or rare-gas atoms the refractive index was 6 to 9% too high, partly because their relaxed cells are denser than the measured ones."}, "notes": ["If p, d or f levels of Bi form a band edge, spin–orbit coupling mixes them, which can brighten a weak or forbidden transition, though not one that parity forbids.", "The onsets rest on HSE06's gap, which is too narrow in such crystals, and leave out excitons, which lower a real edge and so take back much of that error, or reverse it. In our two tests, that gap lay 0.3 and 0.4 eV above the measured edge of absorption.", "Coordinates of k are in the reciprocal axes of the conventional cell.", "The remaining notes are on the crystal's structure and ground state.", "Without spin–orbit coupling, the gap in r²SCAN+rVV10 of a compound of Pb, Bi or Po can be far wider than the real one, as it is in PbTe and Bi₂Te₃.", "With spin–orbit coupling a gap in r²SCAN+rVV10 is usually too narrow, so it needn't be nearer the real one than the gap without."], "caution": "Some of these results are doubtful; see the notes after them.", "structure": {"cell": {"a": 8.327, "b": 11.834, "c": 15.157, "beta": 91.91}, "sites": [["Bi", "4a", -0.003, 0.0654, 0.0026], ["C", "4a", 0.0659, 0.2182, 0.1943], ["C", "4a", 0.4096, 0.078, 0.9561], ["C", "4a", 0.4248, 0.2833, 0.3022], ["N", "4a", 0.0193, 0.2965, 0.7704], ["N", "4a", 0.1135, 0.1301, 0.2419], ["N", "4a", 0.3899, 0.3734, 0.2538], ["N", "4a", 0.4643, 0.208, 0.7275], ["N", "4a", 0.4721, 0.1753, 0.9825], ["N", "4a", 0.4743, 0.0182, 0.4827], ["H", "4a", 0.0736, 0.2858, 0.712], ["H", "4a", 0.0609, 0.1113, 0.2996], ["H", "4a", 0.0684, 0.3543, 0.8123], ["H", "4a", 0.0689, 0.3228, 0.5249], ["H", "4a", 0.0716, 0.4811, 0.0251], ["H", "4a", 0.1905, 0.074, 0.2165], ["H", "4a", 0.3179, 0.4341, 0.2776], ["H", "4a", 0.445, 0.3878, 0.1959], ["H", "4a", 0.411, 0.2238, 0.7855], ["H", "4a", 0.4085, 0.1525, 0.686], ["H", "4a", 0.4225, 0.2492, 0.9612], ["H", "4a", 0.425, 0.0929, 0.4628], ["S", "4a", 0.1428, 0.2421, 0.0913], ["S", "4a", 0.2436, 0.0775, 0.883], ["S", "4a", 0.3397, 0.2656, 0.4038], ["Cl", "4a", 0.154, 0.1015, 0.6016], ["Cl", "4a", 0.2527, 0.4248, 0.6204], ["Cl", "4a", 0.3358, 0.4072, 0.89]], "relaxed_in": "r²SCAN+rVV10", "starting_structure": "a measured one from the Crystallography Open Database"}, "values": {"refractive_index_at_long_wavelengths": 1.93, "electronic_permittivity": 3.74, "refractive_index_at_589_nm": 2.01, "refractive_index_at_589_nm_by_polarisation": {"nearly perpendicular to the bc plane": 1.97, "along b": 2.01, "at 3° from c": 2.05}, "birefringence_at_long_wavelengths": 0.069, "birefringence_at_589_nm": 0.081, "abbe_number": 17, "onset_of_direct_absorption_at_1_per_μm_eV": 4.08, "onset_above_band_gap_eV": 0.05, "onset_of_direct_absorption_at_10_per_μm_eV": 4.16, "direct_absorption_at_589_nm_per_μm": 0, "efficiency_of_an_ideal_solar_cell_0.5_μm_thick_by_direct_absorption_percent": 0.0}, "ground_state": {"method": "r²SCAN+rVV10", "program": "dft", "energy_above_hull_meV_per_atom": 79, "magnetic_order": "none"}, "notes_on_the_results": {"notes": ["Every transition is moved up by 0.62 eV, which makes the least direct gap 4.08 eV, as in HSE06. The band gap in HSE06 is 4.03 eV, and without phonons nothing is absorbed between the two.", "The transition across r²SCAN+rVV10's least direct gap, at a point near k = (0.53, 0, −0.02), is weak: its Kane energy 2|p|²/m is 0.71 eV, as a mean over polarisations. The first transition at that point whose mean Kane energy is 1 eV or more lies 0.43 eV higher. But absorption is strong just above that gap, so the transition across the least direct gap doesn't describe the edge.", "The polarisations' onsets lie close together: their spread, from where one reaches 1 per μm to where all do, is 0.02 eV.", "Up to 11 eV, the mean ε₂, smoothed by 0.1 eV, has peaks of 3.7 at 4.4 eV and 7.8 at 5.5 eV.", "Spin–orbit coupling, which is left out, narrows the least direct gap by 0.89 eV, and may move the onsets by as much. A solar cell's efficiency could be far from this one."]}, "run_times": {"this_property": ["HSE06 single point with band energies (56 atoms, 12 k-points, bands at 6 k-points): 67 s on 32 vCPUs (Intel Xeon).", "r²SCAN+rVV10 single point with independent-particle optics (56 atoms, 24 k-points, 12-point k-mesh for the optics, 270 bands, k·p interpolation between the k-points): 2.4 min on 16 vCPUs (Intel Xeon).", "r²SCAN+rVV10 single point with independent-particle optics (56 atoms, 24 k-points, 1 k-point for the optics, 86 empty bands): 59 s on 16 vCPUs (Intel Xeon).", "Together these used 90 vCPU-minutes."]}}